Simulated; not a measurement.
{"what": "Modifying a surface, as before an etch: added HF, on hydroxylated bixbyite Y₂O₃(111), with 3.1 bridging OH per nm²", "coverage": "8 HF molecules in the cell, which is 4.1 per nm², or 8 for each (1×1) cell of the unreconstructed face", "series": "The coverage changes, through 1, 2, 4, 6 and 8 in the cell.", "method": "Plane-wave PAW DFT in our DFT code, with a smooth cutoff centred on 570 eV, a Γ-centred 2×2 mesh, a dipole correction, and Gaussian smearing of 0.02 eV, extrapolated to zero. Slabs and gases were relaxed in r²SCAN+rVV10. RPBE, rev-vdW-DF2 and HSE06 are single points on the r²SCAN+rVV10 structures and lattice, and of those only rev-vdW-DF2 has dispersion. The cell keeps the untreated lattice, so a modified layer can be strained. Energies have no zero-point, thermal or spin–orbit terms, and none is a barrier. Each slab's energy had a search for lower electronic states, spin-polarised ones included (a lighter one in HSE06). Each gas is the lowest of a few shapes, in each functional's own lowest spin, which needn't be the measured ground state.", "starting_surface": "Y₄₈H₁₂O₇₈, over 194.0 Å². The slab was cut from the bulk crystal, with 3 trilayers, of which the lowest is held. Water was split on it, at places that were sought with the learned potential PET-MAD and ranked in r²SCAN+rVV10. Its back has the same ending, which is held too.", "search": "Basin hopping with short anneals, on the learned potentials PET-MAD-XS and PET-MAD-S (1.6), which have no spin, tried 13,135 structures, with the added atoms on the surface, in its bonds and beneath it. From the lowest, 200 more were tried on another learned potential. The lowest structures with other added elements were also tried here, first on a learned potential. The surface's own atoms could move, but none was added or lost. A structure didn't count if a molecule had come off (but for a hydride that hydrogen bonds hold), if two like added atoms had bonded, if one lay among the held atoms, or if it stood over 6 Å above the starting top. DFT calculated 18 of them and relaxed 15, with PET-MAD-S choosing the optimiser's steps. The lowest in this cell needn't be the real surface's form, nor one that it can reach.", "known_errors": "This surface's values haven't been checked against measurements. On elemental metals, r²SCAN+rVV10 overbound 14 measured adatoms by a mean 12% of their bonds (0.41 eV), and RPBE erred by 5%. Against nine measured enthalpies of reactions among main-group gases, the bare electronic energies were off by a mean 2% (0.16 eV) in r²SCAN+rVV10, 8% in RPBE, 5% in rev-vdW-DF2 and 2% in HSE06. Against four of tungsten's fluorides, which also lack spin–orbit coupling, r²SCAN+rVV10 overbound by a mean 7% (0.9 eV). Removal energies haven't been checked against measurements, and aren't etch rates. They can jump by several eV between coverages, with how well the hole heals. Of about 1,600 whose remaining atoms another calculation also reached, a fifth were over 10% lower with the rest in its lowest known form. RPBE's removal energies can be far below the others'. In one test each on Si, TiN and HfO₂, relaxing the slabs in RPBE at its own volume raised them by 1, 5 and 19% (up to 0.65 eV), which closed under a fifth of that difference. A second search, twice as hard and from another seed, ended over 0.05 eV a cell above or below the first in 3 of 78 plain overlayers, and in 33 of 76 rebuilt layers. Those 33 differed by a median 3% of the mean reaction energy (0.04 eV), and four by over 10%. On the same structures and one k-point, VASP differed from our DFT code by a mean 0.7% in both 173 reaction energies (0.01 eV) and 100 removal energies (0.03 eV). Lower structures can still have been missed. A rebuilt layer's shift of levels depends on the structure that its search ended in, which all the methods share. In 76 such layers a second search moved it by a mean 22% (0.24 eV) in r²SCAN+rVV10, and by up to 2 eV, with a change of sign. It moved 78 plain overlayers' shifts by a mean 4%, and seven of those by 0.05 to 0.5 eV.", "lowest_structure_in_r²SCAN+rVV10": "Back bonds broken in the cell: 0. Added atoms that lie beneath a neighbour, other than H on N, O or a halogen: 3. Still whole: 0 of the 8 HF.", "reaction_energies_eV (negative is downhill)": [{"reaction": "HF(g) → HF(surface, split or whole)", "mean_from_the_starting_surface": {"r²SCAN+rVV10": -2.34, "RPBE": -1.54, "rev-vdW-DF2": -2.06, "HSE06": -2.02}, "methods_on_its_sign": "they agree", "mean_from_6_to_8_in_the_cell": {"r²SCAN+rVV10": -2.2, "RPBE": -1.45, "rev-vdW-DF2": -1.94, "HSE06": -1.9}}], "taking_off_an_atom": {"about": "The energy to take one atom of the surface into the gas, alone or with ligands from within 5 Å. PET-MAD-S ranked up to 12 unlike atoms that have enough within that reach, mostly with only their own and the nearest others, and DFT relaxed what the easiest of those left behind. That had no further search, so each value is an upper bound on its reaction's energy in this cell. A lone atom was taken from a modified site. Bonds and moves are net changes, since a like atom can drop into the hole. Only these products were tried.", "from_this_surface": [{"leaves_as": "YF₃(g)", "its_unpaired_electrons_in_r²SCAN+rVV10": 0, "energy_eV": {"r²SCAN+rVV10": 6.54, "RPBE": 3.51, "rev-vdW-DF2": 5.7, "HSE06": 5.28}, "methods_on_the_sign": "they agree", "bonds_cut": {"Y–O": 6, "Y–F": 5}, "its_ligands": "It had 1 of its 3 ligands, and took 2 from other atoms.", "atoms_tried": 12, "largest_move_of_the_rest_Å": 1.1}, {"leaves_as": "H₂O(g)", "its_unpaired_electrons_in_r²SCAN+rVV10": 0, "energy_eV": {"r²SCAN+rVV10": 1.49, "RPBE": 0.74, "rev-vdW-DF2": 1.29, "HSE06": 1.22}, "methods_on_the_sign": "they agree", "bonds_cut": {"Y–O": 3, "O–H": 1}, "net_bonds_gained_by_the_rest": {"Y–F": 2}, "its_ligands": "It had 1 of its 2 ligands, and took 1 from other atoms.", "atoms_tried": 12, "largest_move_of_the_rest_Å": 2.47}]}, "the_modified_layer": {"about": "All in r²SCAN+rVV10, as means over each group. For the surface's own atoms, two numbers are the values before and after the modification. Bonds are judged by distance. A back bond joins two of the starting surface's atoms, other than H and terminal groups, and counts as broken once it's 25% longer or another atom has gone into it. ICOHP (more negative for a stronger covalent bond, and not a bond energy) and the bond order ICOBI come from our DFT code's own, still provisional projection, and compare only between bonds of the same elements. Bader's charges are left out where their basins are in doubt. Löwdin's depend on the projection, and show only trends. An H on an anion can lie near enough to Y to count as bonded to it, here and in the removals, which is only a contact.", "added_atoms": [{"atoms": "3 F, bonded to 4 Y, with at least one of those over 0.6 Å above it", "height_over_those_Å": 0.18, "Bader_charge_e": -0.84, "Löwdin_charge_e": -0.43, "F–Y": {"length_Å": 2.355, "range_Å": [2.22, 2.64], "ICOHP_eV": -2.32, "ICOBI": 0.22}}, {"atoms": "2 F, bonded to 1 Y", "height_over_those_Å": 2.15, "Bader_charge_e": -0.83, "Löwdin_charge_e": -0.6, "F–Y": {"length_Å": 2.157, "ICOHP_eV": -4.19, "ICOBI": 0.49}}, {"atoms": "2 F, bonded to 4 Y", "height_over_those_Å": 0.31, "Bader_charge_e": -0.84, "Löwdin_charge_e": -0.45, "F–Y": {"length_Å": 2.394, "range_Å": [2.24, 2.7], "ICOHP_eV": -2.22, "ICOBI": 0.21}}, {"atoms": "1 F, bonded to 3 Y", "height_over_those_Å": 1.11, "Bader_charge_e": -0.86, "Löwdin_charge_e": -0.54, "F–Y": {"length_Å": 2.436, "ICOHP_eV": -2.23, "ICOBI": 0.24}}, {"atoms": "8 H, bonded to 1 O", "height_over_those_Å": 0.93, "Bader_charge_e": 0.56, "Löwdin_charge_e": 0.39, "H–O": {"length_Å": 0.963, "ICOHP_eV": -9.36, "ICOBI": 0.82}}], "lowest_and_highest_added_atom_over_the_starting_top_Å": [-4.72, 0.2], "mean_distance_to_the_nearest_like_added_atom_Å": {"H": 3.6, "F": 4.65}, "the_surface's_atoms": [{"atoms": "8 O, bonded to 1 H of the added atoms", "rise_Å": 0.52, "Bader_charge_e": [-1.47, -1.36], "change_of_Löwdin_charge_e": 0.0, "back_bonds_an_atom": {"before": 3.0, "kept": 3.0}, "kept_back_bonds": {"to": "Y", "length_Å": [2.225, 2.47], "ICOHP_eV": [-4.33, -2.48], "ICOBI": [0.606, 0.307]}}, {"atoms": "19 Y, bonded to 1 F of the added atoms", "rise_Å": 0.01, "Bader_charge_e": [2.22, 2.25], "change_of_Löwdin_charge_e": 0.04, "back_bonds_an_atom": {"before": 6.0, "kept": 6.0}, "kept_back_bonds": {"to": "O", "length_Å": [2.306, 2.334], "ICOHP_eV": [-3.49, -3.23], "ICOBI": [0.462, 0.419]}}, {"atoms": "3 Y, bonded to 2 F of the added atoms", "rise_Å": -0.05, "Bader_charge_e": [2.19, 2.27], "change_of_Löwdin_charge_e": 0.07, "back_bonds_an_atom": {"before": 5.0, "kept": 5.0}, "kept_back_bonds": {"to": "O", "length_Å": [2.254, 2.337], "ICOHP_eV": [-3.96, -3.35], "ICOBI": [0.559, 0.449]}}], "broken_back_bonds_in_the_cell": 0}, "levels_eV": {"about": "The edges are the highest filled and lowest empty levels on the mesh, from the vacuum over the top face. The whole slab's are often states of its untreated back, so the upper half's take only levels with a third or more of their weight above about the starting slab's middle, and can jump by 1 eV or more as a level crosses that share. They are a thin slab's, which may be surface states, and aren't the bulk's ionisation energy or electron affinity.", "edges": {"r²SCAN+rVV10": {"before": {"whole_slab": [-5.11, -1.26], "upper_half": [-5.11, -1.26]}, "after": {"whole_slab": [-4.96, -1.17], "upper_half": [-5.55, -1.17]}}, "HSE06": {"before": {"whole_slab": [-5.78, -1.14], "upper_half": [-5.78, -1.14]}, "after": {"whole_slab": [-5.62, -1.13], "upper_half": [-6.24, -1.13]}}}, "rise_of_the_vacuum_level_over_the_held_atoms'_potential": {"r²SCAN+rVV10": -0.15, "RPBE": -0.09, "rev-vdW-DF2": -0.15, "HSE06": -0.15}}, "other_structures": {"others_that_r²SCAN+rVV10_relaxed_to_within_0.01_to_0.2_eV_a_cell": 5, "some_with_other_sites_or_bonds (which needn't be the next lowest)": [{"r²SCAN+rVV10_energy_above_this_one_eV_a_cell": 0.05, "added_atoms": "8 H bonded to 1 O; 3 F bonded to 3 Y; 3 F bonded to 4 Y, with at least one of those over 0.6 Å above it; 2 F bonded to 1 Y. Broken bonds of the surface's own: 1."}, {"r²SCAN+rVV10_energy_above_this_one_eV_a_cell": 2.88, "added_atoms": "8 H bonded to 1 O; 3 F bonded to 1 Y; 3 F bonded to 2 Y; 2 F bonded to 3 Y. Broken bonds of the surface's own: 0."}]}, "structure": {"about": "Relaxed in r²SCAN+rVV10, in Cartesian Å, and without its 40 deepest atoms.", "cell": [[14.966, 0.0, 0.0], [-7.483, 12.961, 0.0], [0.0, 0.0, 30.0]], "added": ["F 1.81 3.01 12.85", "F 3.96 12.93 12.82", "H 7.24 8.73 12.54", "H 5.48 5.42 12.52", "H 7.47 2.06 12.49", "H 11.44 2.01 12.39", "H 3.42 2.10 12.38", "H 3.79 8.83 12.37", "H -2.04 11.95 12.34", "H -1.89 5.16 12.33", "F -0.02 8.65 11.35", "F 7.38 4.29 9.99", "F 5.67 7.58 9.91", "F 5.59 1.10 9.84", "F 11.29 4.23 9.73", "F 7.48 12.95 7.93"], "others": ["H -3.62 8.61 12.60", "H 1.79 5.21 12.51", "H 2.12 11.92 12.48", "H -5.70 12.31 12.40", "H 0.08 2.10 12.33", "H 5.54 12.01 12.28", "O -3.79 8.69 11.66", "O 7.47 8.67 11.61", "O 1.82 5.52 11.60", "O 1.77 11.76 11.59", "O 5.54 5.40 11.56", "O 7.48 2.13 11.53", "O 3.86 1.94 11.53", "O 11.33 2.37 11.50", "O -5.66 12.01 11.49", "O 5.91 11.77 11.42", "O -0.20 1.95 11.42", "O 3.81 8.71 11.41", "O -1.96 11.89 11.38", "O -1.86 5.31 11.38", "O 9.41 5.41 11.21", "Y 1.82 3.19 10.70", "Y 11.27 0.02 10.67", "Y -5.64 9.78 10.60", "Y 9.39 3.26 10.51", "Y 7.70 6.53 10.49", "Y 5.44 3.27 10.47", "Y 3.65 6.46 10.37", "Y 11.17 6.51 10.35", "Y 0.09 12.91 10.35", "Y -0.06 6.47 10.26", "Y 1.89 9.71 10.25", "Y -1.86 9.76 10.23", "Y 7.46 12.95 10.16", "Y 5.61 9.84 10.15", "Y -3.84 12.91 10.15", "Y -1.76 3.16 10.14", "O -1.95 7.63 9.77", "O 1.83 7.49 9.76", "O 0.07 10.81 9.74", "O 3.56 4.26 9.73", "O 9.49 0.97 9.72", "O 9.39 7.82 9.65", "O 3.73 11.01 9.62", "O 0.19 4.22 9.62", "O -3.93 10.69 9.61", "O 1.87 1.19 9.49", "O 7.61 10.72 9.46", "O 12.99 1.00 9.46", "O 9.26 3.35 8.35", "O 7.45 6.36 8.34", "O 5.70 3.25 8.33", "O 3.92 6.63 8.16", "O 7.27 0.08 8.13", "O 11.25 6.25 8.12", "O 5.44 9.52 7.97", "O -3.49 12.91 7.97", "O -0.15 6.56 7.96", "O 1.88 9.56 7.95", "O -1.73 9.81 7.95", "O -1.93 3.46 7.93", "Y -2.10 7.64 7.50", "Y 1.90 7.33 7.49", "Y 9.16 1.24 7.48", "Y 0.19 10.95 7.48", "Y 3.96 4.41 7.46", "Y 9.32 7.31 7.43", "Y 7.47 4.32 7.41", "Y 3.68 10.80 7.32", "Y 0.03 4.37 7.32", "Y -3.70 10.75 7.31", "Y 5.84 7.44 7.22", "Y 11.02 4.17 7.22", "Y 5.60 1.32 7.21", "Y 2.04 0.89 7.12", "Y 13.18 1.31 7.11", "Y 7.24 10.74 7.11", "O -5.67 11.57 6.70", "O 0.30 2.26 6.70", "O 5.38 12.07 6.70", "O 1.99 12.16 6.64", "O 2.05 5.17 6.64", "O -4.04 8.61 6.63", "O 11.06 1.93 6.50", "O 3.62 2.41 6.49", "O 7.75 8.61 6.48", "O 5.68 5.25 6.32", "O 7.57 2.31 6.32", "O 9.17 5.39 6.31", "O -0.12 10.62 5.30", "O 1.77 7.75 5.30", "O -1.66 7.54 5.30", "O 3.69 10.46 5.12", "O -0.26 4.53 5.12", "O -3.43 10.92 5.12", "O 5.48 0.80 5.09", "O 5.43 7.81 5.09", "O 11.53 4.34 5.09"]}, "run_times": ["r²SCAN+rVV10 relaxation of the starting surface in our DFT code, with other functionals' single points (138 atoms): 993 s on 16 vCPUs (AMD EPYC).", "r²SCAN+rVV10 relaxations of a gas in our DFT code, with other functionals' single points, 3 runs (2 to 4 atoms): 286 to 1,851 s each on 8 vCPUs (AMD EPYC, Intel Xeon).", "r²SCAN+rVV10 relaxations with the treatment undone, in our DFT code (138 atoms): 223 s on 16 vCPUs (AMD EPYC 9755).", "HSE06 single points in our DFT code, from r²SCAN+rVV10's states, 2 runs (138 to 154 atoms): 5,564 to 9,799 s each on 32 vCPUs (AMD EPYC 9755, Intel Xeon).", "basin hopping on the learned potentials PET-MAD-XS and PET-MAD-S (1.6), 2 runs (154 atoms): 7,792 to 8,522 s each on 16 vCPUs (AMD EPYC).", "random changes to structures, with no calculation: 12 s on 4 vCPUs (AMD EPYC).", "relaxations with a learned potential, and not DFT, 2 runs (154 atoms): 2 to 28 s each on one shared H100.", "r²SCAN+rVV10 relaxations of a coverage's candidates in our DFT code, with other functionals' single points (154 atoms): 7,860 s on 16 vCPUs (Intel Xeon 6975P-C).", "r²SCAN+rVV10 relaxations of the surfaces that products leave behind, in our DFT code, with other functionals' single points (150 atoms): 3,725 s on 16 vCPUs (AMD EPYC)."]}